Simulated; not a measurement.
{"formula": "YMg2Pd4In", "space_group": "R-3m", "property": "plasma frequency and Fermi velocity", "method": {"name": "r²SCAN", "program": "The DFT code and BoltzTraP2 26.3.1", "known_error": "In our tests on 28 metals, its plasma frequencies missed the measured ones by 13% in the median and were mostly too high, most of all in the magnets Fe and FeSn, at 1.7 and 2.6 times the measured."}, "notes": ["BoltzTraP2 interpolated the bands from 1030 irreducible k-points. The sums over the Fermi surface are at 300 K, without spin–orbit coupling. The plasma frequency is Drude's, unscreened. All electrons are taken to have one mean free path λ, which isn't calculated. Correlations that make electrons heavier are left out."], "values": {"plasma_frequency_eV": 5.57, "rms_fermi_velocity_1e5_m_per_s": 7.53, "resistivity_times_mean_free_path_1e-16_ohm_m2": 12.2, "lowest_plasma_frequency_eV": 5.06, "highest_plasma_frequency_eV": 5.81, "resistivity_times_mean_free_path_along_best_axis_1e-16_ohm_m2": 11.5, "resistivity_times_mean_free_path_along_worst_axis_1e-16_ohm_m2": 14.0}, "structure": {"cell": {"a": 4.65, "c": 22.679}, "sites": [["Y", "3a", 0, 0, 0], ["Mg", "6c", 0, 0, 0.247], ["Pd", "6c", 0, 0, 0.1265], ["Pd", "6c", 0, 0, 0.3802], ["In", "3b", 0, 0, 0.5]], "relaxed_in": "r²SCAN", "starting_structure": "a calculated one from the Alexandria database"}, "ground_state": {"method": "r²SCAN", "program": "dft", "energy_above_hull_meV_per_atom": 58, "magnetic_order": "none"}, "notes_on_the_results": {"notes": ["The plasma frequency is 5.81 eV in the ab plane and 5.06 along c, with a root mean square of 5.57. On their own k-mesh, these sums have 0.37 states per eV and atom at the Fermi level.", "The resistivity times λ is 11.5 × 10⁻¹⁶ Ω m² in the ab plane and 14.0 along c, with a harmonic mean of 12.2."]}, "run_times": {"this_property": ["r²SCAN single point with band energies, 2 runs (8 atoms, 338 k-points): 19 s (bands at 58 k-points) and 20 s (bands at 144 k-points) on 4 vCPUs.", "r²SCAN single point with band energies, 5 runs (8 atoms, 338 k-points): from 13 s to 24 s (both of those: bands at 320 k-points) on 16 vCPUs (AMD EPYC), summing to 80 s.", "BoltzTraP2, band interpolation and Boltzmann transport, 4 runs (8 atoms, 4 bands): from 5 s (58 irreducible k-points) to 10 s (1,030 irreducible k-points) on 4 vCPUs (AMD EPYC), summing to 26 s.", "Together these used 26 vCPU-minutes."]}}